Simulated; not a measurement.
{"formula": "Mg8Pd", "space_group": "I4/mmm", "property": "surface energy and work function", "of": {"face": "(1 1 0)", "termination": "2 Mg, with Mg at 0.21 Å beneath it as cut"}, "method": {"name": "r²SCAN on a slab", "program": "dft", "known_error": "In our r²SCAN tests, work functions were 0.2 eV too low on average and up to 0.7 (37 faces of 16 crystals), and five elements' mean surface energies within 21% of measurement; compounds' are untested."}, "notes": ["The surface stress is rough: in our test on one face of a metal, it went from 0.8 to 1.9 N/m with the mesh and the thickness.", "The cut breaks 47.2 Mg–Mg (3.00 to 3.59 Å) bonds per nm², for the two new faces together.", "The slab is bare and stoichiometric. A learned potential (PET-OMat) chose its cut and starting positions, from which r²SCAN relaxed it. A reconstruction may have been missed, and no other thickness was tried."], "caution": "The crystal's structure or ground state is in some doubt; see the notes after the results.", "values": {"surface_energy_J_per_m2": 0.66, "work_function_eV": 3.85, "tensile_surface_stress_averaged_over_directions_N_per_m": 1.3, "outer_atoms_move_out_from_slab_middle_A": {"Mg": 0.2}}, "structure": {"cell": {"a": 10.309, "c": 3.485}, "sites": [["Mg", "8h", 0.3483, 0.3483, 0], ["Mg", "8i", 0.3328, 0, 0], ["Pd", "2a", 0, 0, 0]], "relaxed_in": "r²SCAN", "starting_structure": "a calculated one from the Alexandria database", "slab": {"atoms": 18, "thickness_A": 14.6, "surface_cell": {"a": 3.48, "b": 7.5, "gamma": 76.6}}}, "ground_state": {"method": "r²SCAN", "program": "dft", "energy_above_hull_meV_per_atom": 47, "magnetic_order": "none"}, "notes_on_the_results": {"notes": ["The remaining notes are on the crystal's structure and ground state.", "The crystal's relaxation moved far from the starting structure."]}, "run_times": {"this_property": ["The learned potential PET-OMat, first guess at the structure, which DFT may not use (9 atoms): 8 s on 4 vCPUs (AMD EPYC).", "The learned potential PET-OMat, screening and relaxations of candidate slabs, 4 runs (at most 112 atoms): from 63 s (1 face) to 4.0 min (11 faces) on 16 vCPUs (AMD EPYC), summing to 7.6 min.", "r²SCAN relaxation in a fixed cell, 4 runs (cell with vacuum): from 21 s (27 atoms, 44 k-points, 4 steps) to 1.7 min (36 atoms, 25 k-points, 5 steps) on 16 vCPUs, summing to 3.5 min.", "r²SCAN single point, 7 runs: from 9 s (9 atoms, 1,280 k-points) to 2.0 min (72 atoms, 30 k-points, cell with vacuum) on 16 vCPUs, summing to 4.9 min.", "r²SCAN single point (9 atoms, 1,152 k-points): 96 s on 4 vCPUs (Intel Xeon).", "Together these used 4.4 vCPU-hours.", "These runs were for 4 cuts of its faces together."]}}